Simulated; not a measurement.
{"formula": "Sr2AgIn2", "space_group": "C2/m", "property": "electric field gradients and quadrupole couplings", "method": {"name": "r²SCAN", "program": "dft", "known_error": "In our tests on 74 crystals, 83 quadrupole couplings of various elements lay typically 10% from the measured ones, and within 25% four times in five, though small ones can be far off."}, "notes": ["The gradients are for atoms at rest. Vzz is the tensor's principal value of largest size. A coupling is the size of eQVzz/h, for the isotope's tabulated quadrupole moment Q (Stone, IAEA, INDC(NDS)-0833, 2021). A site's number counts its element's sites in the structure's order.", "Spin–orbit coupling is left out, which can move the gradients at and beside In. In our tests it moved some heavy elements' by next to nothing, and Bi's in Bi₂Se₃ by over half."], "caution": "Some of these results are doubtful; see the notes after them.", "structure": {"cell": {"a": 11.538, "b": 4.985, "c": 12.161, "beta": 117.65}, "sites": [["Sr", "4i", 0.0136, 0, 0.3334], ["Sr", "4i", 0.1947, 0, 0.1133], ["Ag", "4i", 0.2758, 0, 0.651], ["In", "4i", 0.3525, 0, 0.4385], ["In", "4i", 0.4903, 0, 0.115]], "relaxed_in": "r²SCAN", "starting_structure": "a calculated one from the Alexandria database"}, "values": {"sites": {"Sr1": {"Vzz_1e21_V_per_m2": 2.39, "asymmetry": 0.17, "isotope": "87Sr", "quadrupole_coupling_size_MHz": 17.6, "highest_NQR_line_MHz": 2.93}, "Sr2": {"Vzz_1e21_V_per_m2": -1.26, "asymmetry": 0.68, "isotope": "87Sr", "quadrupole_coupling_size_MHz": 9.26, "highest_NQR_line_MHz": 1.48}, "Ag": {"Vzz_1e21_V_per_m2": 6.49, "asymmetry": 0.49}, "In1": {"Vzz_1e21_V_per_m2": 8.6, "asymmetry": 0.43, "Vzz_axis": "towards a neighbouring Ag", "isotope": "115In", "quadrupole_coupling_size_MHz": 160, "highest_NQR_line_MHz": 26.3}, "In2": {"Vzz_1e21_V_per_m2": 5.66, "asymmetry": 0.98, "isotope": "115In", "quadrupole_coupling_size_MHz": 106, "highest_NQR_line_MHz": 16.2}}}, "ground_state": {"method": "r²SCAN", "program": "dft", "energy_above_hull_meV_per_atom": 36, "magnetic_order": "none"}, "notes_on_the_results": {"notes": ["By Löwdin's projections, In1's p orbital along the axis of Vzz holds 0.75 electrons, and the two across it 0.82 each on average; In2's p orbital along the axis of Vzz holds 0.80 electrons, and the two across it 0.83 each on average. These counts move charge from anions to cations, so they compare only between sites with like neighbours, and to about 0.03 electron. In our tests an imbalance of under 0.2 electron followed the gradient poorly.", "At Sr1, Sr2 and Ag, a coarser mesh of k-points may change the gradient by up to a quarter, or by 0.04 × 10²¹ V/m² where it is small.", "Where the asymmetry is near 1, Vzz's sign and axis say little."]}, "run_times": {"this_property": ["r²SCAN single point with electric field gradients, 2 runs (10 atoms): 26 s (756 k-points) and 41 s (1,512 k-points) on 16 vCPUs (AMD EPYC).", "r²SCAN single point (10 atoms, 300 k-points): 17 s on 16 vCPUs (AMD EPYC).", "Together these used 22 vCPU-minutes."]}}